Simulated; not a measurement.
{"material": "Pm-3m TiIr₃(100) on Fm-3m ErSb(100)", "family": "joints between two conductors", "design": {"substrate": "ErSb", "film": "TiIr3", "fit": 1}, "method": "One abrupt interface between two stoichiometric slabs in vacuum, at 0 K, with the film strained to the substrate. Indices are on the axes of each space group's standard setting. Each crystal was relaxed beforehand in r²SCAN+rVV10 in VASP. The learned potential PET-MAD ranked its faces and endings, and with D3 chose the arrangement, and but for magnetic metals and some other magnets set the film's thinning and inner displacements and each slab's far face, which DFT holds as they are. r²SCAN+rVV10 in our DFT code (PAW, 480 eV, dipole correction) relaxed up to 6 Å on each side of the interface, and the same atoms of each slab alone, for up to three pairs of endings. The values are those of the pair with the highest work of separation less the cost of its two cuts, which is the potential's less what the bare slabs gain in DFT.", "check_against_measurements": {"summary": "The works were compared with published values for 30 pairs. The 6 pairs of solid elements, whose values rest on estimated surface energies, were 0.27 J/m² off (root mean square), but the 24 of a metal on a carbide, nitride or boride, mostly measured as liquid drops and then raised by 28% (the median by which the solid metals' calculated surface energies exceed their liquids' measured surface tensions), were 1.3 J/m² too high on average, and their differences hardly beat predicting none (1.15 against 1.26 J/m²). The work functions of 41 faces, nearly all of elements, were 0.31 eV off, and 0.11 eV too low on average. Works between other compounds, and the distance, are unchecked. About a fifth of the library was added after this comparison: most of its magnets, ordered alloys and semimetals, every crystal of over 24 atoms, and those with Pr, Nd or a noble gas.", "properties": {"work of separation": {"bar": "missed, with an error in a change of 1.18 J/m², against a bar of 0.45 and 1.44 for predicting no change", "least_change_taken_as_resolved": "1.45 J/m²"}, "contact potential": {"bar": "missed, with an error in a change of 0.41 eV, against a bar of 0.30 and 0.82 for predicting no change", "least_change_taken_as_resolved": "0.45 eV"}}}, "known_limit": "Where our DFT code holds a lanthanide's 4f shell in the core, it uses pslibrary's PAW files with an added f projector. That projector was set by agreement with VASP, so a repeat in VASP isn't wholly independent.", "warnings": ["The 4f electrons of Er are held in the core, as for a trivalent atom, by pslibrary's PAW files with an added f projector that was set by agreement with VASP.", "Nothing tests how far the two crystals would react in time, or whether this interface could be grown. Other faces, endings or oxygen contents can give very different values."], "caution": "Some of these results are doubtful; see the notes after them.", "substrate": {"formula": "ErSb", "space_group": "Fm-3m", "lattice_lengths_A": [6.12, 6.12, 6.12], "face": "(100)", "cells_in_the_ending": 1, "outer_planes_before_relaxing": "ErSb, ErSb at 3.1 Å", "on_the_relaxed_bare_face": "each element's outermost atom lies at a depth of 0.0 Å for Sb and 0.3 Å for Er", "bare_work_function_eV": 4.13}, "film": {"formula": "TiIr3", "space_group": "Pm-3m", "lattice_lengths_A": [3.841, 3.841, 3.841], "face": "(100)", "cells_in_the_ending": 1, "outer_planes_before_relaxing": "Ir₂, TiIr at 1.9 Å", "on_the_relaxed_bare_face": "each element's outermost atom lies at a depth of 0.0 Å for Ir and 1.8 Å for Ti", "note": "The lattice lengths are the unstrained crystal's, and the bare levels the strained film's.", "bare_work_function_eV": 5.16}, "fit": "5 cells of TiIr₃(100) on 4 of ErSb(100), with [02-1] along [011], in 74.9 Å² and 92 atoms; the film is strained by +0.8% and +0.8% in the plane and −0.6% along its normal", "values": {"work_of_separation_J_per_m2": 3.12, "shortest_distance_across_A": 2.64, "contact_potential_eV": 1.03}, "standard_errors": {}, "definitions": {"work_of_separation_J_per_m2": "The energy to part the interface into two relaxed slabs, with the film still strained.", "shortest_distance_across_A": "The shortest distance between an atom of the substrate and one of the film.", "contact_potential_eV": "The film's work function less the substrate's, on the bare faces that join."}, "search": ["the learned potential PET-MAD, with D3's dispersion, relaxed 32 placings of 2 pairs of endings, and has a work of separation of 3.28 J/m² for this one", "ErSb ends, before relaxing and in one cell of its face, in ErSb, ErSb at 3.1 Å", "TiIr₃ ends, before relaxing and in one cell of its face, in Ir₂, TiIr at 1.9 Å", "the potential has no spin, and was given Y in place of Er"], "other_endings": ["in the same DFT with TiIr₃ ending in TiIr, Ir₂ at 1.9 Å, which ranks 0.18 J/m² behind: contact potential +0.96 eV and work of separation 2.89 J/m², with a bare work function of 5.08 eV for TiIr₃ and Ir–Sb nearest across (its joined cell's furthest atom, of Sb, moved 0.46 Å)"], "bonding": "shortest distance across 2.64 Å (Ir–Er, the film's atom first); contacts within 1.17 times their covalent radii and 0.7 Å of both atoms' shortest: Ir–Er 13.4 per nm² at 2.64–3.03 Å, Ir–Sb 10.7 per nm² at 2.70 Å", "structure": {"cell_A": [[8.654, 0.0, 0.0], [0.0, 8.654, 0.0], [0.0, 0.0, 34.56]], "symbols": "Er Sb Er Sb Er Sb Er Sb Er Sb Er Sb Er Sb Er Sb Er Sb Er Sb Er Sb Er Sb Er Sb Er Sb Er Sb Er Sb Ti Ir Ir Ir Ti Ir Ir Ir Ti Ir Ir Ir Ti Ir Ir Ir Ti Ir Ir Ir Ti Ir Ir Ir Ti Ir Ir Ir Ti Ir Ir Ir Ti Ir Ir Ir Ti Ir Ir Ir Ti Ir Ir Ir Ti Ir Ir Ir Ti Ir Ir Ir Ti Ir Ir Ir Ti Ir Ir Ir", "substrate_atoms": 32, "positions_from_the_learned_potential_A": [[2.16, 2.17, 6.93], [8.65, 0.01, 6.66], [8.65, 0.01, 9.84], [2.16, 2.17, 9.93], [2.16, 2.17, 13.02], [0.0, 0.0, 12.96], [8.65, 8.65, 16.11], [2.15, 2.17, 16.09], [2.16, 6.5, 6.93], [8.65, 4.34, 6.66], [8.65, 4.33, 9.84], [2.16, 6.5, 9.93], [2.17, 6.5, 13.02], [0.0, 4.33, 12.89], [0.01, 4.34, 15.93], [2.18, 6.51, 16.09], [6.49, 2.17, 6.93], [4.32, 0.01, 6.66], [4.33, 0.01, 9.84], [6.49, 2.17, 9.93], [6.5, 2.17, 13.02], [4.33, 0.01, 12.89], [4.34, 0.01, 15.93], [6.48, 2.16, 16.09], [6.49, 6.5, 6.93], [4.32, 4.34, 6.66], [4.33, 4.33, 9.84], [6.49, 6.5, 9.93], [6.49, 6.5, 13.02], [4.33, 4.33, 12.93], [4.32, 4.32, 16.03], [6.5, 6.48, 16.09], [3.46, 1.73, 27.79], [2.59, 7.78, 27.9], [4.32, 8.64, 26.02], [1.73, 0.86, 26.02], [3.45, 1.72, 24.04], [2.59, 7.78, 24.1], [4.32, 8.65, 22.17], [1.73, 0.84, 22.2], [3.46, 1.76, 20.27], [2.53, 7.76, 20.25], [4.32, 8.64, 18.59], [1.77, 0.84, 18.4], [5.19, 6.92, 27.79], [4.33, 4.32, 27.9], [6.06, 5.18, 26.02], [3.46, 6.05, 26.02], [5.18, 6.92, 24.04], [4.32, 4.32, 24.1], [6.05, 5.19, 22.2], [3.45, 6.05, 22.2], [5.18, 6.88, 20.27], [4.32, 4.31, 20.24], [6.04, 5.19, 18.41], [3.46, 6.03, 18.41], [8.65, 8.65, 27.79], [7.79, 6.05, 27.9], [0.86, 6.91, 26.02], [6.92, 7.78, 26.02], [8.65, 8.65, 24.04], [7.78, 6.05, 24.1], [0.85, 6.91, 22.2], [6.91, 7.79, 22.2], [8.65, 8.64, 20.2], [7.77, 6.11, 20.25], [0.84, 6.88, 18.4], [6.88, 7.8, 18.4], [1.73, 5.19, 27.79], [0.86, 2.58, 27.9], [2.59, 3.45, 26.02], [8.65, 4.32, 26.02], [1.72, 5.19, 24.04], [0.86, 2.59, 24.1], [2.59, 3.45, 22.2], [8.65, 4.32, 22.17], [1.76, 5.18, 20.27], [0.88, 2.52, 20.25], [2.61, 3.45, 18.41], [8.65, 4.31, 18.59], [6.92, 3.46, 27.79], [6.06, 0.85, 27.9], [7.79, 1.72, 26.02], [5.19, 2.59, 26.02], [6.92, 3.45, 24.04], [6.05, 0.86, 24.1], [7.8, 1.73, 22.2], [5.19, 2.59, 22.2], [6.88, 3.46, 20.27], [6.12, 0.87, 20.25], [7.8, 1.76, 18.4], [5.19, 2.6, 18.41]], "relaxed_positions_A": [[2.16, 2.17, 6.93], [8.65, 0.01, 6.66], [8.65, 0.01, 9.84], [2.16, 2.17, 9.93], [2.15, 2.17, 12.96], [-0.0, 0.01, 12.97], [8.65, 8.65, 16.14], [2.15, 2.17, 16.04], [2.16, 6.5, 6.93], [8.65, 4.34, 6.66], [8.65, 4.33, 9.84], [2.16, 6.5, 9.93], [2.16, 6.51, 12.96], [-0.0, 4.33, 12.88], [0.0, 4.34, 15.91], [2.18, 6.51, 16.04], [6.49, 2.17, 6.93], [4.32, 0.01, 6.66], [4.33, 0.01, 9.84], [6.49, 2.17, 9.93], [6.49, 2.16, 12.96], [4.33, 0.01, 12.88], [4.33, 0.02, 15.91], [6.49, 2.17, 16.04], [6.49, 6.5, 6.93], [4.32, 4.34, 6.66], [4.33, 4.33, 9.84], [6.49, 6.5, 9.93], [6.5, 6.5, 12.96], [4.33, 4.33, 12.95], [4.32, 4.33, 16.05], [6.49, 6.48, 16.04], [3.46, 1.73, 27.76], [2.6, 7.78, 27.87], [4.33, 8.65, 25.99], [1.73, 0.86, 25.98], [3.45, 1.73, 24.01], [2.59, 7.78, 24.07], [4.32, 8.65, 22.15], [1.73, 0.85, 22.17], [3.45, 1.76, 20.26], [2.52, 7.77, 20.22], [4.32, 8.65, 18.56], [1.78, 0.83, 18.36], [5.19, 6.92, 27.76], [4.33, 4.32, 27.87], [6.06, 5.18, 25.99], [3.46, 6.05, 25.98], [5.18, 6.92, 24.01], [4.32, 4.32, 24.07], [6.05, 5.19, 22.17], [3.46, 6.05, 22.17], [5.19, 6.88, 20.27], [4.32, 4.32, 20.2], [6.04, 5.2, 18.38], [3.45, 6.04, 18.38], [8.65, 8.65, 27.76], [7.79, 6.05, 27.87], [0.86, 6.91, 25.99], [6.92, 7.78, 25.98], [8.65, 8.65, 24.01], [7.78, 6.05, 24.07], [0.85, 6.91, 22.17], [6.92, 7.79, 22.17], [8.65, 8.65, 20.19], [7.77, 6.12, 20.22], [0.83, 6.86, 18.36], [6.86, 7.81, 18.36], [1.73, 5.19, 27.76], [0.86, 2.59, 27.87], [2.59, 3.45, 25.99], [8.65, 4.32, 25.98], [1.72, 5.19, 24.01], [0.86, 2.59, 24.07], [2.59, 3.45, 22.17], [8.65, 4.32, 22.15], [1.76, 5.19, 20.26], [0.88, 2.52, 20.22], [2.6, 3.44, 18.38], [8.65, 4.32, 18.56], [6.92, 3.46, 27.76], [6.06, 0.85, 27.87], [7.79, 1.72, 25.99], [5.19, 2.59, 25.98], [6.92, 3.46, 24.01], [6.05, 0.86, 24.07], [7.79, 1.73, 22.17], [5.19, 2.59, 22.17], [6.88, 3.45, 20.26], [6.12, 0.88, 20.22], [7.81, 1.78, 18.36], [5.2, 2.6, 18.38]], "largest_force_eV_per_A": 0.026}, "notes_on_the_results": {"warnings": ["ErSb has few states at its Fermi level, which its faces, strain or doping can therefore move, and it's calculated without spin–orbit coupling."]}, "run_times": ["structure search with the learned potential PET-MAD and D3 (92 atoms): 213 s on 16 vCPUs (AMD EPYC).", "r²SCAN+rVV10 relaxation of a slab in our DFT code, 5 runs (32 to 92 atoms): 19 to 208 s each on 16 vCPUs (AMD EPYC).", "r²SCAN+rVV10 single point of a slab in our DFT code, 4 runs (60 to 92 atoms): 50 to 430 s each on 60 vCPUs (AMD EPYC, Intel Xeon).", "r²SCAN+rVV10 single point of a slab in our DFT code (32 atoms): 74 s on 16 vCPUs (Intel Xeon)."]}